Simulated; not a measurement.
{"formula": "CsNa2I3", "space_group": "Immm", "property": "relaxed structure and formation energy", "method": {"name": "r²SCAN+rVV10", "program": "our DFT code"}, "notes": ["A learned potential took the relaxation's first steps, and DFT finished it. No distortion of lower symmetry was looked for, except any that an order of spins or orbitals brings, so the crystal may be unstable against one.", "The values with spin–orbit coupling rest on a further run, with no atom moved. All the others leave it out. In our tests on six compounds, our DFT code and VASP differed by 0.01 eV per atom on average in the coupling's effect on the formation energy.", "The hull is built from a list of measured and predicted phases of these elements, in the same method. Most of those were relaxed by a learned potential and then loosely by DFT, which in a few left the potential's cell as it was.", "A label such as I1 counts that element's sites, in the structure's order.", "The formation energy is relative to bcc Cs, bcc Na and solid I₂.", "The gap of a halide in r²SCAN+rVV10 is typically 25 to 35% too narrow, by our tests.", "With spin–orbit coupling a gap in r²SCAN+rVV10 is usually too narrow, so it needn't be nearer the real one than the gap without."], "values": {"formation_energy_eV_per_atom": -1.545, "energy_above_hull_meV_per_atom": 37, "cohesive_energy_eV_per_atom": 2.78, "band_gap_eV": 4.13, "gap_is_direct": true, "least_direct_gap_eV": 4.13, "density_g_per_cm3": 3.73, "volume_Å3_per_atom": 41.51, "magnetic_order": "none", "formation_energy_with_spin_orbit_eV_per_atom": -1.531, "band_gap_with_spin_orbit_eV": 3.89, "least_direct_gap_with_spin_orbit_eV": 3.89, "dimensions_of_bonding": 3, "is_polar": false, "nearest_neighbours_Å": {"Na–I": 3.08, "Cs–I": 3.93}, "neighbours": {"Cs": "8 I (4 at 3.93 and 4 at 3.98 Å) [CsI₈ cube]", "Na": "5 I (1 at 3.08, 2 at 3.11 and 2 at 3.17 Å) [NaI₅ trigonal bipyramid]", "I1": "2 Na at 3.08 Å (180° apart) and 4 Cs at 3.98 Å", "I2": "4 Na (2 at 3.11 and 2 at 3.17 Å) and 2 Cs at 3.93 Å"}, "lowest_mixture_of_other_formulas": [{"formula": "NaI", "space_group": "Fm-3m", "share_of_atoms": 0.667, "formation_energy_eV_per_atom": -1.472, "structure_is_from": "the Materials Project"}, {"formula": "CsI", "space_group": "Pm-3m", "share_of_atoms": 0.333, "formation_energy_eV_per_atom": -1.802, "structure_is_from": "the Materials Project"}], "energy_above_that_mixture_meV_per_atom": 37}, "structure": {"cell": {"a": 4.824, "b": 6.341, "c": 16.285}, "sites": [["Cs", "2a", 0, 0, 0], ["Na", "4i", 0, 0, 0.3111], ["I", "2c", 0.5, 0.5, 0], ["I", "4j", 0.5, 0, 0.1909]], "relaxed_in": "r²SCAN+rVV10", "before_relaxation": {"source": "a calculated one, made by putting other elements into a structure from the Materials Project or the Crystallography Open Database and relaxing it with the learned potential PET-OMat", "space_group": "Immm", "cell": {"a": 5.047, "b": 6.449, "c": 16.513}, "sites": [["Cs", "2a", 0, 0, 0], ["Na", "4i", 0, 0, 0.31], ["I", "2c", 0.5, 0.5, 0], ["I", "4j", 0.5, 0, 0.1933]]}}, "notes_on_the_results": {"notes": ["Through its 5 I, Na shares edges with 4 Na, and corners with 5 Na (Na–I–Na 102 to 180°). That count leaves out Cs.", "Another structure of this formula, one from Alexandria in space group Cmcm, lies 15 meV per atom above the crystal.", "No moments survive from a start with parallel spins.", "The band gap is direct, at Γ."], "on_the_method": {"known_error": "On compounds with a large volume per atom in our tests, it missed measured formation enthalpies by 0.06 eV per atom and volumes by 1.7% on average. Its competing phases and elements may have used any of our builds. Put on one zero, their energies agreed within 0.13 meV per atom in nine of ten, but about one magnetic run in fifty ended in another state."}}, "run_times": {"relaxation_and_ground_state": ["Our DFT code, r²SCAN+rVV10 single point, 2 runs (6 atoms): 7 s (24 k-points) and 11 s (48 k-points, spin-polarised) on 4 vCPUs.", "Our DFT code, r²SCAN+rVV10 relaxation, 2 runs (6 atoms): 13 s (200 k-points, 2 steps) and 15 s (48 k-points, 5 steps) on 4 vCPUs (AMD EPYC).", "Our DFT code, r²SCAN+rVV10 single point with band energies, 2 runs (6 atoms, 48 k-points): 7 s (bands at 4 k-points) and 20 s (bands at 62 k-points) on 4 vCPUs (Intel Xeon).", "Our DFT code, r²SCAN+rVV10+SOC single point with band energies, 2 runs (6 atoms, 24 k-points): 13 s (bands at 7 k-points) and 29 s (with a search for the band edges over many further k-points) on 4 vCPUs.", "Together these used 7.7 vCPU-minutes."]}}